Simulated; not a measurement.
{"formula": "YPd", "space_group": "Pnma", "property": "Bader charges", "method": {"name": "r²SCAN, with Bader's analysis of the density", "program": "our DFT code", "known_error": "In our tests on over 100 crystals, our DFT code's and VASP's mean charges of an element differed by 0.01 e in the median, and by about 0.3 e at most, in perchlorates, where our DFT code's match a calculation with all the electrons."}, "notes": ["A Bader charge is not an oxidation state: in a salt it's usually smaller, and in an alloy it also counts how the atoms share the space.", "Our own script averages the atoms' charges, and gives any maximum of the density on a bond between two like atoms of a non-metal or metalloid to those atoms.", "Electrons between the atoms, as in an electride, count as an atom's unless the density has a maximum there."], "structure": {"cell": {"a": 7.005, "b": 4.594, "c": 5.533}, "sites": [["Y", "4c", 0.1843, 0.25, 0.1433], ["Pd", "4c", 0.0401, 0.25, 0.652]], "relaxed_in": "r²SCAN", "starting_structure": "a calculated one from the Alexandria database"}, "values": {"mean_charges_e": {"Y": 1.64, "Pd": -1.64}, "mean_basin_volumes_Å3": {"Y": 16.3, "Pd": 28.2}}, "ground_state": {"method": "r²SCAN", "program": "our DFT code", "energy_above_hull_meV_per_atom": 0, "magnetic_order": "none"}, "run_times": {"this_property": ["Our DFT code, r²SCAN single point with Bader charges (8 atoms, 480 k-points): 38 s on 4 vCPUs (Intel Xeon)."]}}